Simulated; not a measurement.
{"fragment": "C2H5", "formula": "C2H5", "face": "Ru(0001)", "about": "Part of a network of reactions for the thermal atomic layer deposition of Ru on itself. The slab was cut from the crystal at rev-vdW-DF2's lattice (a = 2.711, c = 4.276 Å), and is 6.4 Å thick, with its lowest 50% of atoms held. In rev-vdW-DF2's tests of this slab with Cl, CO and an adatom, a finer k-mesh than the energies' moved an energy of adsorption by up to 0.01 eV (0.5%), a wider cell (where the site was the same) by 0.01 eV (0.6%), and more held layers by 0.07 eV (3.3%), where the percentages are of those energies' mean size.", "method": "Plane-wave PAW DFT. rev-vdW-DF2 made the structures and vibrations, from starts that learned potentials proposed, and r²SCAN+rVV10, optB88-vdW and RPBE are single points on those structures. optB88-vdW is close kin to rev-vdW-DF2, so their agreement shows little, and RPBE has no dispersion, so it binds large fragments too weakly. A star marks what is adsorbed. Each fragment is alone in its cell on a clean face, where a film that grows is crowded and rough. Energies are electronic, with no zero-point energy unless they say so. The slab is Ru64, with its lowest 32 atoms held, in a cell of 1.02 nm² by 22.5 Å, with a dipole correction. Its k-mesh is 2×2 shifted for structures and 3×3 shifted for energies, which are extrapolated from a Gaussian smearing of 0.2 eV. Each energy had a search for lower electronic states. rev-vdW-DF2's also tested for a magnet, and the other methods have spin only where it found one. Free molecules and solids were relaxed in rev-vdW-DF2 too, in cells and meshes of their own, and each method has one cutoff for them and the slab. Atoms count as bonded within 1.22 times the sum of their covalent radii plus 0.1 Å, and hollows of different stacking aren't told apart. Wavenumbers are with the slab held still, so by the reduced mass the stretch of a bond to one of its atoms is too low, by up to about half where that atom is much the lighter.", "search": "The learned potential PET-MAD relaxed 40 starts, which were made by docking it at random sites. It then tried 16 changes to the lowest. Another learned potential relaxed 96 more starts. DFT relaxed 5 of the proposed structures.", "known_errors": ["Against 9 binding energies of H, O and small molecules on Ru, Rh and Ir, derived from measurements, the mean absolute error was 0.33 eV (29% of the mean size) in rev-vdW-DF2, 0.49 (43%) in r²SCAN+rVV10, 0.33 (29%) in optB88-vdW and 0.29 (25%) in RPBE. In rev-vdW-DF2, all of them were too strong. RPBE's error is mostly that of NH₃ and two alkanes, which it binds too weakly or not at all. In rev-vdW-DF2, 7 differences between them of over 0.2 eV (0.61 on average) were 25% off, and 100% had the right sign. So rev-vdW-DF2 missed our pass mark (0.2 eV and 25%, with differences under 50% off and 85% right in sign). Trends between faces are barely tested. No measured case had a halogen, a precursor or a large ligand, or was on Mo or a compound.", "A random 75 early fragments were searched again, about three times as hard and from another seed. In rev-vdW-DF2 that found a state over 0.1 eV lower (3% of a mean formation energy) in 6 of them, by at most 0.8 eV. The larger ones among them had had about 50 to 65 starts on PET-MAD, where later ones have 112."], "first_starts_that_became_something_else_on_PET-MAD": {"C2H4* + H*": 1}, "formation_energy_eV": {"reaction": "2 CH4(g) → C2H5* + 1.5 H2(g)", "rev-vdW-DF2": 0.74, "r²SCAN+rVV10": 0.72, "optB88-vdW": 0.82, "RPBE": 1.64, "range": "0.92 eV, 94% of their mean size (0.10 eV without RPBE)", "signs": "agree"}, "in_rev-vdW-DF2": {"bonded": "C to 3 Ru; H to 1 Ru (×2)", "bonds_to_the_slab_Å": {"C1–Ru(s)": [2.18, 2.38, 2.38], "H2–Ru(s)": [1.96], "H3–Ru(s)": [1.96]}, "own_bonds_Å": {"C1–H2": 1.16, "C1–H3": 1.16, "C1–C4": 1.54, "C4–H5": 1.1, "C4–H6": 1.1, "C4–H7": 1.1}, "bader_charge_e": -0.26, "bader_charges_e": {"C1": -0.3, "H2": -0.02, "H3": -0.02, "C4": 0.04, "H5": 0.01, "H6": 0.02, "H7": 0.02}, "work_function_eV": {"clean": 5.3, "with_it": 4.77}, "d_band_centre_of_the_bonded_atoms_when_clean_eV": -1.46, "largest_move_of_a_slab_atom_Å": 0.08, "wavenumbers_cm-1": "83 122 191 195 306 344 596 941 965 974 1157 1319 1344 1348 1426 1427 2318 2330 2917 2991 3022", "poses_and_their_eV_above_it_on_the_structures_mesh": [["C to 3 Ru; H to 1 Ru (×2)", 0.0], ["C to 3 Ru; H to 1 Ru (×2)", 0.05], ["C to 2 Ru; H to 1 Ru", 0.05]], "structure_Å": "C1 0.00 0.00 1.74; H2 0.17 -1.14 1.91; H3 1.07 0.42 1.91; C4 -0.78 0.45 3.00; H5 -0.24 0.14 3.92; H6 -1.78 0.00 3.01; H7 -0.89 1.54 3.01; Ru(s) 1.46 0.73 0.01; Ru(s) 0.10 -1.63 0.02; Ru(s) -1.18 0.68 0.05"}, "run_times": ["a search for a fragment's poses with the learned potential PET-MAD (71 atoms): 97 s on 16 vCPUs (AMD EPYC).", "relaxations with a learned potential, and not DFT (71 atoms): 13 s on one shared H100.", "rev-vdW-DF2 relaxation of a slab, 6 runs (64 to 71 atoms): 29 to 179 s each on 16 vCPUs (AMD EPYC).", "rev-vdW-DF2 single point on a slab, with a search for lower electronic states, 3 runs (64 to 71 atoms): 16 to 310 s each on 16 vCPUs (AMD EPYC).", "r²SCAN+rVV10 single point on a slab, with a search for lower electronic states, 2 runs (64 to 71 atoms): 130 to 158 s each on 16 vCPUs (AMD EPYC).", "optB88-vdW single point on a slab, with a search for lower electronic states, 2 runs (64 to 71 atoms): 32 to 41 s each on 16 vCPUs (AMD EPYC).", "RPBE single point on a slab, with a search for lower electronic states, 2 runs (64 to 71 atoms): 24 to 37 s each on 16 vCPUs (AMD EPYC).", "rev-vdW-DF2 force constants of an adsorbate by finite differences in the DFT code, 2 runs (71 atoms): 243 to 311 s each on 16 vCPUs (AMD EPYC)."]}